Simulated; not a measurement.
{"formula": "Nd2Fe12P7", "space_group": "P-6", "property": "magnetic ground state among collinear orders", "method": {"name": "r²SCAN", "program": "our DFT code", "known_error": "On metals of V to Ni other than oxides and halides in our tests, it told rightly whether a magnet has a net moment or is an antiferromagnet in 82 of 96, made strong magnets' net moments 14% too large on average, and gave moments to 13 of 22 that have no magnetic order. Its competing phases and elements may have used any of our builds. Put on one zero, their energies agreed within 0.13 meV per atom in nine of ten, but about one magnetic run in fifty ended in another state."}, "notes": ["The moments are spins alone, and a site's is that within a sphere whose radius is about 0.4 of its atom's shortest bond.", "A label such as Nd1 counts that element's sites, in the structure's order.", "Nd is calculated as trivalent, with its 4f electrons held in the core, so their moment and levels are left out. Its PAW file is pslibrary's, regenerated with an added f projector that was set by agreement with VASP.", "r²SCAN puts the magnetic metals Cr, Fe and Co too low in energy beside many of their compounds, so one that has been made can seem unstable, most of all where that element is among its competing phases.", "Plain r²SCAN's moments in the antiferromagnetic metals that we tested were about right where the measured ones are large, but 1 to 2 μB too high where those are about 2 μB or less. Plain r²SCAN also gives moments, small or large, to many metals that have no magnetic order."], "caution": "Some of these results are doubtful; see the notes after them.", "values": {"magnetic_order_without_4f_moments": "antiferromagnetic", "kind_of_order_is_decided_in_this_method": false, "net_moment_without_4f_moments_μB_per_formula_unit": 0.0, "site_moments_without_4f_moments_μB": {"Nd1": [0.04, -0.04], "Fe1": [2.57, -2.57, 2.53, -2.53, 2.48, -2.48], "Fe2": [1.59, -1.59, 1.27, -1.27], "Fe3": [2.42, -2.42, 2.37, -2.37, 2.15, -2.15], "Fe4": [2.88, -2.88, 2.76, -2.76], "P3": 0.0}, "list_of_orders": [{"order": "spins opposed in none of the Fe1–Fe2 pairs at 2.53 Å, none of the Fe2–Fe4 pairs at 2.65 Å and 2/3 of the Fe2–Fe3 pairs at 2.77 Å", "energy_meV_per_magnetic_atom": -12.0}, {"order": "spins opposed in none of the Fe1–Fe2 pairs at 2.53 Å, 2/3 of the Fe2–Fe4 pairs at 2.65 Å and 2/3 of the Fe2–Fe3 pairs at 2.77 Å", "energy_meV_per_magnetic_atom": -9.1}, {"order": "parallel spins", "energy_meV_per_magnetic_atom": 0}, {"order": "spins opposed in all of the Fe1–Fe2 pairs at 2.53 Å, none of the Fe2–Fe4 pairs at 2.65 Å and all of the Fe2–Fe3 pairs at 2.77 Å", "energy_meV_per_magnetic_atom": 13.2}]}, "structure": {"cell": {"a": 9.393, "c": 3.624}, "sites": [["Nd", "1a", 0, 0, 0], ["Nd", "1d", "1/3", "2/3", 0.5], ["Fe", "3j", 0.0919, 0.3791, 0], ["Fe", "3j", 0.3982, 0.2207, 0], ["Fe", "3k", 0.0618, 0.7703, 0.5], ["Fe", "3k", 0.548, 0.1163, 0.5], ["P", "1e", "2/3", "1/3", 0], ["P", "3j", 0.071, 0.621, 0], ["P", "3k", 0.2671, 0.059, 0.5]], "relaxed_in": "r²SCAN", "starting_structure": "a measured one from the Crystallography Open Database"}, "ground_state": {"method": "r²SCAN", "program": "our DFT code", "energy_above_hull_meV_per_atom": 69}, "notes_on_the_results": {"notes": ["By their coarse meshes of k-points, the list's energies can be several meV off.", "An atom of Fe has a shortest bond of 2.46 Å, against 2.31 in the starting structure. So it may have ended in a higher spin state than the real crystal's, and then the structure, moments and gap aren't the real one's.", "The magnetic order is undecided, since the lowest states are too close to rank with confidence. One of them has a net moment of 9.0 μB per formula unit, and the values are for another. Spins are opposed in 1/3 of the Fe1–Fe2 pairs at 2.58 Å and in none of the Fe1–Fe3 pairs at 2.59 Å.", "This is the lowest state found from 24 collinear starts. The list's distances and energies, per Fe, are from rougher runs with fewer k-points, on the structure relaxed from parallel spins. The order that ends lowest has 1/3 of Fe1–Fe2 at 2.53 Å, 1/3 of Fe2–Fe4 at 2.65 Å and 1/3 of Fe2–Fe3 at 2.77 Å opposed. With the two compared states relaxed and with the full k-points, this state lies 31 meV per Fe below parallel spins. The list leaves out further states, from +7.5 up.", "By our own fit to the orders' energies, the couplings compete. So a non-collinear order, which this search leaves out, is likely to be lower.", "In its magnetic order, a distortion strains the crystal by up to 0.4% and shifts atoms by up to 0.09 Å, which is averaged out in the structure that is given."]}}